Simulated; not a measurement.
{"formula": "SrCuScSe3", "space_group": "P2_1/m", "property": "Bader charges", "method": {"name": "r²SCAN, with Bader's analysis of the density", "program": "our DFT code", "known_error": "In our tests on over 100 crystals, our DFT code's and VASP's mean charges of an element differed by 0.01 e in the median, and by about 0.3 e at most, in perchlorates, where our DFT code's match a calculation with all the electrons."}, "notes": ["Sites are numbered by element in the order of the structure's list, and are given only where an element's atoms differ by 0.05 e or more.", "A Bader charge is not an oxidation state: in a salt it's usually smaller, and in an alloy it also counts how the atoms share the space.", "Our own script averages the atoms' charges, and gives any maximum of the density on a bond between two like atoms of a non-metal or metalloid to those atoms.", "The remaining notes are on the crystal's structure and ground state.", "r²SCAN puts Cu's and Ag's filled d levels too high, so such a compound's gap is typically 0.6 to 1.1 eV too narrow, and can close."], "caution": "The crystal's structure or ground state is in some doubt; see the notes after the results.", "values": {"mean_charges_e": {"Sr": 1.52, "Cu": 0.3, "Sc": 1.81, "Se": -1.21}, "charges_of_unlike_sites_e": {"Se1": -1.26, "Se2": -1.32, "Se3": -1.05}, "mean_basin_volumes_Å3": {"Sr": 19.2, "Cu": 13.5, "Sc": 10.8, "Se": 32.6}}, "structure": {"cell": {"a": 8.25, "b": 3.975, "c": 8.936, "beta": 105.5}, "sites": [["Sr", "2e", 0.1986, 0.25, 0.2465], ["Cu", "2e", 0.0796, 0.25, 0.5853], ["Sc", "2e", 0.676, 0.25, 0.1618], ["Se", "2e", 0.1067, 0.25, 0.8649], ["Se", "2e", 0.5533, 0.25, 0.8432], ["Se", "2e", 0.7656, 0.25, 0.4726]], "relaxed_in": "r²SCAN", "starting_structure": "a calculated one from the Open Quantum Materials Database"}, "ground_state": {"method": "r²SCAN", "program": "our DFT code", "energy_above_hull_meV_per_atom": 6, "magnetic_order": "none"}, "notes_on_the_results": {"notes": ["The remaining notes are on the crystal's structure and ground state.", "The crystal lies 6 meV per atom above another structure of this formula, one from OQMD in space group Cmcm."]}, "run_times": {"this_property": ["Our DFT code, r²SCAN single point with Bader charges (12 atoms, 144 k-points): 39 s on 4 vCPUs (AMD EPYC)."]}}